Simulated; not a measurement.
{"formula": "Cd3BeTe4", "space_group": "I-42m", "property": "point defect", "of": {"defect": "N on Te's site"}, "method": {"name": "HSE06 supercell at one k-point, with the atoms held where r²SCAN+rVV10 left them after a search in PBEsol, and corrected for its size", "program": "VASP 6.6.1, with our DFT code for the band gap and the permittivities, and pydefect 0.10.1 for the correction"}, "notes": ["Charges from +1 to −1 were calculated, in a supercell of 48 atoms whose images lie 11.8 Å apart. There, at one mean-value k-point, away from Γ, VASP relaxed nine defect structures with PBEsol, and then, with r²SCAN+rVV10, the best at each charge that the defect held. A relaxation stops, often at its first step in the second functional, once it is predicted to gain under 4 meV more in the first or 8 meV in the second, and that gain is counted. One that runs out of steps may have up to 50 meV left. The size correction (after Kumagai and Oba) uses a static permittivity of 10.1 to 10.4 by axis.", "Only the nearest neighbours are listed, so longer bonds may be left out.", "The remaining notes are on the crystal's structure and ground state.", "The gap in r²SCAN+rVV10 is typically 20 to 30% too narrow, by our tests.", "With spin–orbit coupling a gap in r²SCAN+rVV10 is usually too narrow, so it needn't be nearer the real one than the gap without."], "caution": "Some of these results are doubtful; see the notes after them.", "structure": {"cell": {"a": 6.305, "c": 12.496}, "sites": [["Cd", "2a", 0, 0, 0], ["Cd", "4d", 0, 0.5, 0.25], ["Be", "2b", 0, 0, 0.5], ["Te", "8i", 0.2248, 0.2248, 0.3857]], "relaxed_in": "r²SCAN+rVV10", "starting_structure": "a calculated one from the Alexandria database"}, "values": {"host_band_gap_eV": 2.07, "stable_charges": [1, -1], "further_charges_may_be_stable": true, "transition_levels": [{"charges": "+1/-1", "above_valence_band_eV": 0.2, "below_conduction_band_eV": 1.87}]}, "ground_state": {"method": "r²SCAN+rVV10", "program": "our DFT code", "energy_above_hull_meV_per_atom": 15, "magnetic_order": "none"}, "notes_on_the_results": {"notes": ["VASP then ran HSE06 on four of the defect's structures and on the perfect cell, with the atoms held. Those are the states that were stable in r²SCAN or might become so, and the hybrid hasn't tested any other charge. The valence-band top is the perfect cell's highest level, moved by r²SCAN's step from its k-point to the true top, and the gap of 2.1 eV is HSE06's by our DFT code. These values leave out spin–orbit coupling, which narrows the ground state's gap by 0.27 eV.", "As the Fermi level rises through the gap, the defect's charge goes from +1 to −1. (+1/−1) lies 0.20 eV above the valence-band top and 1.87 eV below the conduction-band bottom. It takes more than one electron at once (negative U), and there the charge 0 lies 0.14 eV higher by a hydrogen-like estimate.", "Counting from the valence-band top, the study from r²SCAN+rVV10's energies, in the same gap, has (0/−1) shallow, about 0.057 eV from the valence-band top by a hydrogen-like model.", "At a charge of −1, it has 1 Be at 1.61 Å and 3 Cd at 2.23 Å, where Te had 1 Be at 2.46 Å and 3 Cd at 2.81 to 2.84 Å, and one Be atom has moved 0.8 Å towards the defect's site. At a charge of +1, it has 1 Be at 1.63 Å and 2 Cd at 2.29 Å, where Te had 1 Be at 2.46 Å and 3 Cd at 2.81 to 2.84 Å (of which 1 Cd is now 4.67 Å away), and lies 1.2 Å off the site, and one Te atom has moved 0.8 Å towards the defect's site.", "A charge of 0 came out stable in r²SCAN, and here its energy is only an estimate, so the level that skips it may be false."], "on_the_method": {"known_error": "Only two deep acceptors' levels were checked, which were 0.06 and 0.13 eV deeper than measured."}}, "run_times": {"this_property": ["Our DFT code, r²SCAN single point, 2 runs (8 atoms): 8 s (36 k-points) and 11 s (147 k-points) on 4 vCPUs (AMD EPYC).", "Our DFT code, r²SCAN single point with band energies, 2 runs (8 atoms, 36 k-points): 7 s (bands at 3 k-points) and 16 s (bands at 39 k-points) on 4 vCPUs (AMD EPYC).", "Our DFT code, HSE06 single point with band energies (8 atoms, 75 k-points, bands at 2 k-points): 69 s on 16 vCPUs (AMD EPYC).", "Our DFT code, r²SCAN single point with band energies (8 atoms, 75 k-points, bands at 4 k-points): 9 s on 4 vCPUs (AMD EPYC).", "Our DFT code, r²SCAN DFPT Γ-point phonons, permittivity and Born charges with their ground state (8 atoms, 75 k-points, 6×6×6 k-mesh for the density and further k-points of its own for the field's response): 51 s on 16 vCPUs (AMD EPYC).", "pydefect, finite-size charge corrections, 10 runs: 2 to 3 s each on 4 vCPUs (AMD EPYC), summing to 23 s.", "Its runs, timed or not, include those on the perfect crystal, and the semilocal search for the defect's structures."]}}